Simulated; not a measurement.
{"formula": "BaSeO4", "space_group": "Pnma", "property": "band gap", "method": {"name": "HSE06, without phonons or spin–orbit coupling, but for the values that name the coupling", "program": "dft"}, "notes": ["HSE06's band edges were sought on its k-mesh, at points where the ground state's bands lie at or near their edges, and where its own levels pointed to a narrower gap. So a place that symmetry doesn't fix is usually taken from those bands, and is only rough.", "Coordinates of k are in the reciprocal axes of the conventional cell."], "structure": {"cell": {"a": 9.044, "b": 5.694, "c": 7.381}, "sites": [["Ba", "4c", 0.1819, 0.25, 0.1584], ["Se", "4c", 0.065, 0.25, 0.6846], ["O", "4c", 0.2025, 0.25, 0.539], ["O", "4c", 0.402, 0.25, 0.9114], ["O", "8d", 0.0807, 0.0159, 0.8158]], "relaxed_in": "r²SCAN", "starting_structure": "a measured one from the Crystallography Open Database"}, "values": {"band_gap_eV": 6.16, "gap_type": "indirect", "valence_top_at": "near k = (0, 0, 0.28)", "conduction_bottom_at": "Γ", "least_direct_gap_eV": 6.2, "least_direct_gap_at": "Γ", "band_gap_with_spin_orbit_eV": 6.16}, "ground_state": {"method": "r²SCAN", "program": "dft", "energy_above_hull_meV_per_atom": 0, "band_gap_eV": 4.88, "magnetic_order": "none"}, "notes_on_the_results": {"notes": ["At their nearest, the two edges' k-points lie 0.24 Å⁻¹ apart.", "Spin–orbit coupling doesn't change the gap in r²SCAN on this structure, and so is taken not to change HSE06's."], "on_the_method": {"known_error": "In our tests on 19 crystals other than halides to which it gave over 6 eV, HSE06 missed the measured gap, mostly an edge of absorption, by 0.65 eV on average, and was usually too narrow."}}, "run_times": {"this_property": ["HSE06 single point with band energies (24 atoms, 18 k-points, bands at 3 k-points): 65 s on 16 vCPUs (AMD EPYC).", "r²SCAN+SOC single point with band energies (24 atoms, 24 k-points, with a search for the band edges): 6.2 min on 16 vCPUs (AMD EPYC).", "Together these used 2.0 vCPU-hours.", "Of these, the runs added for a study of the band edges with spin–orbit coupling used 1.7 vCPU-hours."]}}